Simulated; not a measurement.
{"material": "amorphous Pr₀.₉Sr₀.₁O₁.₄₅ on GaN", "family": "amorphous insulators on GaN and silicon carbide", "design": {"channel": "GaN", "host": "Pr", "guest": "Sr", "share": 0.1, "nitrogen": 0}, "what": "one cell of amorphous Pr₀.₉Sr₀.₁O₁.₄₅", "formula": "Pr34Sr4O55", "method": "Quenched from the melt with the learned potential PET-MAD, which also gave the vibrations, and relaxed with its cell in r²SCAN (our DFT code). The gap with vibrations is from one snapshot, so its difference from the gap at rest is noisy. A gap is at Γ. It passes over one filled level for every 20 anions, and up to as many empty ones that are spread over fewer than ten atoms. The optical permittivity is from r²SCAN in VASP.", "check_against_measurements": {"summary": "Barriers for holes were compared with 18 photoemission values from three groups, mostly of simple oxides on GaN. A change of insulator within one group's values was 0.63 eV off, against 1.03 eV for predicting no change, but among the metal oxides alone it was hardly better than predicting no change. Barriers for electrons failed the same check (1.6 eV off, no better than no change), and oxynitrides, the interface's own dipole and the other properties are unchecked.", "properties": {"barrier for holes": {"bar": "missed, with an error in a change of 0.63 eV, where 0.5 was allowed and predicting no change gives 1.03", "least_change_taken_as_resolved": "0.65 eV"}}, "failed": {"barrier for electrons": "an error in a change of 1.63 eV, against a bar of 0.50 and 1.60 for predicting no change"}}, "known_limit": "Against 12 measured cases on GaN and SiC, ten of this method's conduction edges were within about 0.8 eV, as often high as low. MgO's was about 3 eV too low, and that of an oxide of Al and Ti 1.5 eV too high. So a change in the barrier for electrons between insulators was no better than predicting none. Where our DFT code holds a lanthanide's 4f shell in the core, it uses pslibrary's PAW files with an added f projector. That projector was set by agreement with VASP, so a repeat in VASP isn't wholly independent.", "caveats": ["The learned potential treated Pr as La. DFT has Pr with its 4f shell in the core, so the edges leave out any 4f levels.", "By our own rule, a cell is partly crystallised if its cations' strongest Bragg peak is over half a perfect crystal's. Glassy ones have 0.15 to 0.4 of it, and some lie between.", "The hybrid's gaps of these glasses can miss those of real films by about 2 eV either way. Silica's is 9.9 eV against a measured 8.9 (Afanas'ev and Stesmans, 2000), and MgO's barriers on GaN are 2.3 eV for holes and 0.1 for electrons, against a measured 1.2 and 2.8 (Supardan and colleagues, 2019)."], "quench_ps": 14.4, "partly_crystallised": false, "density_g_cm3": 6.03, "optical_permittivity_zz": 4.047, "gap_ev": {"r2scan": 3.455, "hse06": 4.412, "dielectric_dependent_pbe0": 5.121, "dielectric_dependent_pbe0_with_vibrations": 5.024}, "cations": {"Pr": {"anions_around": 6.147, "median_bond_angstrom": 2.426}, "Sr": {"anions_around": 5.5, "median_bond_angstrom": 2.485}}, "largest_force_left_ev_angstrom": 0.027, "structure_from_learned_potential": {"lattice_angstrom": [[11.994, 0.0, 0.0], [0.0, 11.994, 0.0], [0.0, 0.0, 11.994]], "sites_fractional": [["O", 0.7696, 0.184, 0.4787], ["Pr", 0.9301, 0.3058, 0.1034], ["Pr", 0.5926, 0.2748, 0.5363], ["O", 0.1972, 0.3981, 0.3901], ["O", 0.8806, 0.8993, 0.4148], ["Sr", 0.2922, 0.9457, 0.7856], ["O", 0.1084, 0.8101, 0.543], ["O", 0.0694, 0.1038, 0.4859], ["Pr", 0.0161, 0.4737, 0.3603], ["Pr", 0.6233, 0.5167, 0.7323], ["Pr", 0.5174, 0.7548, 0.9312], ["Pr", 0.7078, 0.0071, 0.3565], ["Sr", 0.793, 0.6461, 0.0555], ["O", 0.8674, 0.3579, 0.2838], ["O", 0.5633, 0.3702, 0.3723], ["Pr", 0.1674, 0.2749, 0.5548], ["Pr", 0.76, 0.7834, 0.7547], ["Pr", 0.9954, 0.9547, 0.5973], ["O", 0.6047, 0.0751, 0.1746], ["O", 0.194, 0.6864, 0.2418], ["O", 0.0774, 0.1967, 0.2303], ["O", 0.5037, 0.4278, 0.8717], ["O", 0.0613, 0.4566, 0.16], ["Pr", 0.4415, 0.4884, 0.0552], ["O", 0.9492, 0.7808, 0.7236], ["Pr", 0.3347, 0.5401, 0.7263], ["Pr", 0.4587, 0.0434, 0.022], ["Pr", 0.4274, 0.0244, 0.5098], ["O", 0.263, 0.3537, 0.7184], ["O", 0.5792, 0.3384, 0.1138], ["Sr", 0.416, 0.2492, 0.8042], ["O", 0.8179, 0.1951, 0.9814], ["Pr", 0.2158, 0.331, 0.184], ["Pr", 0.9287, 0.1841, 0.3639], ["O", 0.8397, 0.0754, 0.7004], ["Pr", 0.2933, 0.8242, 0.1487], ["O", 0.4429, 0.6659, 0.3893], ["O", 0.1348, 0.9455, 0.1968], ["Pr", 0.5846, 0.7508, 0.241], ["O", 0.0315, 0.2696, 0.7286], ["O", 0.3113, 0.1699, 0.4614], ["O", 0.959, 0.6025, 0.4879], ["O", 0.1418, 0.5733, 0.8136], ["Pr", 0.1608, 0.0739, 0.0407], ["Pr", 0.3877, 0.4817, 0.4145], ["O", 0.6999, 0.6555, 0.6083], ["O", 0.4999, 0.1407, 0.6536], ["O", 0.0748, 0.2407, 0.9862], ["O", 0.2538, 0.597, 0.5625], ["O", 0.5747, 0.1536, 0.9145], ["Pr", 0.5231, 0.7495, 0.5667], ["O", 0.9887, 0.7218, 0.0571], ["Pr", 0.8065, 0.7191, 0.4494], ["Pr", 0.6943, 0.4508, 0.2389], ["O", 0.7965, 0.438, 0.0581], ["O", 0.3472, 0.6644, 0.027], ["O", 0.3286, 0.9206, 0.3465], ["O", 0.7579, 0.8425, 0.1659], ["O", 0.3618, 0.8604, 0.5879], ["O", 0.307, 0.113, 0.9119], ["O", 0.7153, 0.9089, 0.8953], ["Pr", 0.1326, 0.3742, 0.8576], ["Pr", 0.6742, 0.3203, 0.9465], ["O", 0.4828, 0.8559, 0.1015], ["O", 0.6331, 0.8341, 0.4101], ["Pr", 0.4942, 0.2231, 0.2489], ["Pr", 0.1496, 0.6008, 0.0675], ["Pr", 0.0661, 0.6476, 0.638], ["O", 0.4804, 0.6655, 0.7507], ["Pr", 0.039, 0.8343, 0.9019], ["O", 0.4746, 0.9268, 0.8672], ["O", 0.3831, 0.4075, 0.2291], ["O", 0.5559, 0.1227, 0.4087], ["Pr", 0.2576, 0.7593, 0.4349], ["O", 0.6288, 0.8898, 0.6484], ["O", 0.4792, 0.4526, 0.5992], ["Pr", 0.9524, 0.8766, 0.2044], ["O", 0.087, 0.9765, 0.771], ["O", 0.6954, 0.6476, 0.8726], ["O", 0.593, 0.6019, 0.1182], ["Sr", 0.9612, 0.1169, 0.8552], ["O", 0.8556, 0.0576, 0.2285], ["Pr", 0.641, 0.0412, 0.7615], ["O", 0.2144, 0.8844, 0.9727], ["O", 0.9675, 0.9731, 0.013], ["Pr", 0.2019, 0.068, 0.3319], ["O", 0.7553, 0.6261, 0.2942], ["O", 0.3167, 0.1424, 0.1678], ["Pr", 0.8652, 0.261, 0.6353], ["O", 0.2522, 0.4291, 0.013], ["O", 0.9896, 0.3324, 0.4928], ["Pr", 0.7538, 0.0173, 0.057], ["O", 0.7014, 0.3342, 0.7133]]}, "structure_after_r2scan": {"lattice_angstrom": [[12.202, 0.244, 0.442], [0.244, 11.756, -0.364], [0.442, -0.364, 11.592]], "sites_fractional": [["O", 0.7625, 0.1671, 0.4943], ["Pr", 0.9135, 0.2849, 0.123], ["Pr", 0.5916, 0.2681, 0.538], ["O", 0.1594, 0.4503, 0.479], ["O", 0.8843, 0.9208, 0.3921], ["Sr", 0.3117, 0.9379, 0.7707], ["O", 0.1173, 0.7851, 0.5151], ["O", 0.0759, 0.0885, 0.4916], ["Pr", 0.9898, 0.453, 0.378], ["Pr", 0.6123, 0.5068, 0.7272], ["Pr", 0.5397, 0.7474, 0.9272], ["Pr", 0.7026, 0.0234, 0.3287], ["Sr", 0.7909, 0.6408, 0.0612], ["O", 0.837, 0.3549, 0.3079], ["O", 0.5471, 0.3773, 0.3831], ["Pr", 0.1499, 0.2784, 0.5697], ["Pr", 0.7845, 0.7396, 0.7439], ["Pr", 0.0056, 0.9348, 0.5959], ["O", 0.6011, 0.0871, 0.1575], ["O", 0.2411, 0.6794, 0.2302], ["O", 0.0765, 0.2221, 0.2612], ["O", 0.4919, 0.4345, 0.8898], ["O", 0.0529, 0.4613, 0.1757], ["Pr", 0.4317, 0.5039, 0.0802], ["O", 0.9676, 0.7656, 0.7177], ["Pr", 0.3305, 0.5571, 0.7887], ["Pr", 0.467, 0.0465, 0.007], ["Pr", 0.4332, 0.0239, 0.4848], ["O", 0.2444, 0.3656, 0.7324], ["O", 0.5666, 0.3569, 0.1248], ["Sr", 0.4087, 0.2622, 0.7932], ["O", 0.8235, 0.1995, 0.9714], ["Pr", 0.2068, 0.3263, 0.1575], ["Pr", 0.9297, 0.156, 0.3816], ["O", 0.8543, 0.058, 0.7074], ["Pr", 0.299, 0.8268, 0.1263], ["O", 0.4628, 0.6509, 0.4007], ["O", 0.1343, 0.9509, 0.1886], ["Pr", 0.5748, 0.7744, 0.2436], ["O", 0.0197, 0.2809, 0.7403], ["O", 0.3105, 0.1866, 0.4519], ["O", 0.9419, 0.6175, 0.484], ["O", 0.13, 0.6004, 0.8386], ["Pr", 0.1668, 0.0653, 0.0258], ["Pr", 0.3745, 0.4759, 0.4582], ["O", 0.6965, 0.6205, 0.5913], ["O", 0.5074, 0.1223, 0.6463], ["O", 0.0803, 0.2451, 0.9977], ["O", 0.2875, 0.6199, 0.5973], ["O", 0.6069, 0.1373, 0.9122], ["Pr", 0.5332, 0.7446, 0.5697], ["O", 0.9861, 0.7242, 0.0638], ["Pr", 0.8023, 0.741, 0.4458], ["Pr", 0.6808, 0.4603, 0.2584], ["O", 0.791, 0.4329, 0.0746], ["O", 0.3574, 0.665, 0.9845], ["O", 0.3362, 0.9183, 0.3286], ["O", 0.7455, 0.8688, 0.1722], ["O", 0.3763, 0.8658, 0.5761], ["O", 0.3175, 0.1124, 0.9021], ["O", 0.7183, 0.879, 0.8835], ["Pr", 0.1078, 0.3937, 0.8689], ["Pr", 0.6723, 0.3239, 0.9516], ["O", 0.4816, 0.8669, 0.0943], ["O", 0.5902, 0.8851, 0.416], ["Pr", 0.4773, 0.2377, 0.2519], ["Pr", 0.1397, 0.6041, 0.0871], ["Pr", 0.0936, 0.6244, 0.6103], ["O", 0.4847, 0.6675, 0.75], ["Pr", 0.0577, 0.8124, 0.8854], ["O", 0.4963, 0.922, 0.8405], ["O", 0.3487, 0.4048, 0.2481], ["O", 0.5537, 0.1384, 0.394], ["Pr", 0.2872, 0.7586, 0.4271], ["O", 0.699, 0.8502, 0.6176], ["O", 0.4643, 0.4228, 0.628], ["Pr", 0.9498, 0.895, 0.1859], ["O", 0.1048, 0.9638, 0.7585], ["O", 0.7038, 0.616, 0.8683], ["O", 0.5795, 0.6232, 0.1053], ["Sr", 0.9796, 0.1132, 0.8518], ["O", 0.8569, 0.0933, 0.2046], ["Pr", 0.6497, 0.0152, 0.7389], ["O", 0.2223, 0.8782, 0.9541], ["O", 0.9726, 0.9714, 0.9995], ["Pr", 0.2075, 0.0742, 0.3276], ["O", 0.733, 0.6494, 0.2902], ["O", 0.3113, 0.1405, 0.1559], ["Pr", 0.8537, 0.244, 0.6554], ["O", 0.2488, 0.442, 0.0007], ["O", 0.9684, 0.313, 0.508], ["Pr", 0.7521, 0.0242, 0.0289], ["O", 0.6887, 0.3216, 0.7283]]}, "run_times": ["r²SCAN and HSE06 on the channel's crystal in our DFT code (4 atoms): 11 s on 16 vCPUs (Intel Xeon).", "melt, quench and vibrations of the glass with PET-MAD, 6 runs (93 atoms): 1,177 to 1,280 s each on 4 vCPUs (Intel Xeon).", "r²SCAN relaxation of the glass in our DFT code, 6 runs (93 atoms): 318 to 1,012 s each on 16 vCPUs (AMD EPYC, Intel Xeon).", "levels of the glass in our DFT code, once with HSE06 and twice with dielectric-dependent PBE0, 6 runs (93 atoms): 207 to 689 s each on 16 vCPUs (AMD EPYC, Intel Xeon).", "melt and quench of the insulator on the channel with PET-MAD, 10 runs (275 atoms): 645 to 2,006 s each on 16 vCPUs (AMD EPYC, Intel Xeon).", "r²SCAN relaxation of the stack in our DFT code, 10 runs (365 atoms): 609 to 1,443 s each on 16 vCPUs (AMD EPYC, Intel Xeon)."]}